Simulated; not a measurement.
{"formula": "BaHg3Sb", "space_group": "I4mm", "property": "plasma frequency and Fermi velocity", "method": {"name": "r²SCAN+rVV10", "program": "The DFT code and BoltzTraP2 26.3.1", "known_error": "In our tests on 28 metals, its plasma frequencies missed the measured ones by 13% in the median and were mostly too high, most of all in the magnets Fe and FeSn, at 1.7 and 2.6 times the measured."}, "notes": ["BoltzTraP2 interpolated the bands from 153 irreducible k-points. The sums over the Fermi surface are at 300 K, without spin–orbit coupling. The plasma frequency is Drude's, unscreened. All electrons are taken to have one mean free path λ, which isn't calculated. Correlations that make electrons heavier are left out."], "values": {"plasma_frequency_eV": 3.52, "rms_fermi_velocity_1e5_m_per_s": 8.99, "resistivity_times_mean_free_path_1e-16_ohm_m2": 36.5, "lowest_plasma_frequency_eV": 2.75, "highest_plasma_frequency_eV": 3.84, "resistivity_times_mean_free_path_along_best_axis_1e-16_ohm_m2": 30.6, "resistivity_times_mean_free_path_along_worst_axis_1e-16_ohm_m2": 59.4}, "structure": {"cell": {"a": 4.899, "c": 12.259}, "sites": [["Ba", "2a", 0, 0, 0], ["Hg", "2a", 0, 0, 0.3849], ["Hg", "4b", 0, 0.5, 0.2646], ["Sb", "2a", 0, 0, 0.6133]], "relaxed_in": "r²SCAN+rVV10", "starting_structure": "a calculated one from the Alexandria database"}, "ground_state": {"method": "r²SCAN+rVV10", "program": "dft", "energy_above_hull_meV_per_atom": 0, "magnetic_order": "none"}, "notes_on_the_results": {"notes": ["The plasma frequency is 3.84 eV in the ab plane and 2.75 along c, with a root mean square of 3.52. On their own k-mesh, these sums have 0.17 states per eV and atom at the Fermi level.", "The resistivity times λ is 30.6 × 10⁻¹⁶ Ω m² in the ab plane and 59.4 along c, with a harmonic mean of 36.5.", "The remaining notes are on the crystal's structure and ground state.", "The crystal's relaxation began in space group Imm2 with 5 atoms in the primitive cell, and ended within 0.03 Å of the higher symmetry of space group I4mm."]}, "run_times": {"this_property": ["r²SCAN+rVV10 single point with band energies, 2 runs (5 atoms, 288 k-points): 22 s (bands at 60 k-points) and 38 s (bands at 153 k-points) on 4 vCPUs (Intel Xeon).", "r²SCAN+rVV10 single point with band energies (5 atoms, 288 k-points, bands at 320 k-points): 17 s on 16 vCPUs (Intel Xeon).", "BoltzTraP2, band interpolation and Boltzmann transport, 2 runs (5 atoms): 7 s (2 bands, 60 irreducible k-points) and 11 s (3 bands, 153 irreducible k-points) on 4 vCPUs (Intel Xeon).", "Together these used 9.7 vCPU-minutes."]}}